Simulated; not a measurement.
{"step": "O–H → H on another O, sought towards the channel's middle, in a cell of charge +1", "site": "one of the stack's own O atoms", "place": "1.3 Å into the amorphous Al₂O₃ from interface 2, ZnO(11-20) over amorphous Al₂O₃", "stack": "amorphous Al₂O₃ on ZnO(11-20)", "series": ["a proton's hop in amorphous Al₂O₃, towards the channel's middle, in a stack of amorphous Al₂O₃ on ZnO(11-20), by its depth at interface 2, ZnO(11-20) over amorphous Al₂O₃"], "model": "The clean cell has 253 atoms and is 11.2 × 10.4 Å in the plane. It repeats 13 Å of ZnO and 12 Å of amorphous Al₂O₃, with no vacuum. The periodic stack has 13 Å of ZnO(11-20), at its own lattice, and 12 Å of amorphous Al₂O₃, with two abrupt interfaces and no hydrogen. The glass was melted and quenched between the crystal's faces, with springs to keep the crystal whole, on the learned potential NEP89, and then annealed on the learned potential PET-MAD, while a restraint kept the layers from polarising along the normal. This one was chosen from 8 that r²SCAN relaxed, by their energies, gaps, built-in fields and odd coordinations. r²SCAN aged it by keeping whichever of 210 local disturbances lowered it without ordering the glass further, and relaxed its atoms and its period. One that lowered it by 0.3 eV, at rough settings, wasn't kept. It is one model of many possible local structures. The disorder of so small a cell leaves a built-in field of about 0.7 V/nm in the film, in HSE06, which shifts its levels with depth.", "method": "Plane-wave PAW DFT in our DFT code, with waves that fade out about a cutoff of 510 eV and end at 561, the one k-point (¼, ¼, ¼) and 0.01 eV of Gaussian smearing. A model of springs sketched routes for this step, with its possible partners and the sides from which they meet. A learned potential followed those, and proposed 2 routes. The meta-GGA r²SCAN took a single point at each one's top, and relaxed the ends of each, with all atoms free in a fixed lattice. It ran a climbing-image nudged elastic band of five inner images on 2 of them, and the one with about the lowest top is given, with a preference for the named bonds and for low ends. The screened hybrid HSE06 then relaxed that route's ends and band again. The values in the double range-separated hybrid HISS are single points on HSE06's structures. A charge's periodic images are removed by this study's own solution of Komsa and Pasquarello's model for layered dielectrics. A band edge is the bulk's in the same functional, lined up by the potential in its layer. Every functional's start, top and end were solved with a search for lower electronic states. This is one step at one site of one model, and another mechanism can be lower. The energies have no vibrations, tunnelling or temperature.", "known_errors": "Against 10 measured activation energies of H₂'s reaction with dangling bonds and of the H's loss, with zero-point terms, HSE06 was 0.35 eV off on average (16% of their size). That missed our marks, but beat predicting no change between like cases. The others' mean misses were: HISS 0.36 eV (17%), r²SCAN 0.39 eV (18%). At the Si and Ge of a channel, its barriers counted from H₂ in the gas were on average 0.33 eV too low (21%), and its energies to free an H atom 0.48 eV too high (18%). Some of the measured barriers count from H₂ dissolved in the oxide, which could move that first error by 0.1 eV (6%) either way. Those are all in Si, SiGe, SiC or SiO₂, and no other material's, passivant's or step's energy was checked. In 162 cases drawn at random, a wider search from another seed found a top over 0.1 eV lower in r²SCAN for 11, by up to 1.05 eV (65% of its barrier). In 124 cases, VASP's r²SCAN barrier on the same structures differed by 0.01 eV on average (0.9%).", "notes": ["In r²SCAN another route's start, with the reactants placed otherwise, lies 0.45 eV under this one's, so the barrier from there is that much higher."], "conventions": "The reaction energy is the end's less the start's. Each is this route's own local minimum, with the reactants or the products side by side, and their lowest form can lie well under it. Atoms keep their numbers in the clean stack, but for added ones and the site's own H, which follow those, and z runs across the layers. Each near atom is given in one periodic image, so a bond may cross the cell's edge. An IAO charge is an atom's charge in our DFT code's intrinsic atomic orbitals. This thin cell's gap is wider than the bulk's, so it can hold a carrier on atoms that it would leave in a thick layer.", "bonds_in_HSE06": {"broken": ["O126–H254"], "formed": ["Zn3–O126", "O216–H254"]}, "barrier_eV": {"HSE06": 0.05, "HISS": 0.08, "r²SCAN": 0.05}, "reverse_barrier_eV": {"HSE06": 0.54, "HISS": 0.56, "r²SCAN": 0.53}, "reaction_energy_eV": {"HSE06": -0.49, "HISS": -0.48, "r²SCAN": -0.49}, "agreement_of_the_functionals": {"spread_of_the_barrier": "0.03 eV, where HSE06's barrier is 0.05 eV", "all_give_the_reaction_energy_one_sign": true}, "paths": {"HSE06": {"distance_along_it_angstrom": [0.0, 0.44, 0.84, 1.29, 1.77, 2.16, 2.58], "uncorrected_energy_eV": [0.0, 0.06, -0.05, -0.16, -0.32, -0.44, -0.49], "lengths_angstrom": {"Zn3–O126": [2.72, 2.63, 2.62, 2.51, 2.37, 2.22, 2.12], "O126–H254": [1.02, 1.19, 1.53, 1.83, 2.19, 2.45, 2.66], "O216–H254": [1.51, 1.21, 1.01, 0.97, 0.96, 0.96, 0.96]}}, "r²SCAN": {"distance_along_it_angstrom": [0.0, 0.46, 0.85, 1.3, 1.78, 2.18, 2.61], "uncorrected_energy_eV": [0.0, 0.05, -0.04, -0.14, -0.3, -0.43, -0.48], "lengths_angstrom": {"Zn3–O126": [2.72, 2.62, 2.6, 2.5, 2.34, 2.2, 2.1], "O126–H254": [1.02, 1.2, 1.54, 1.84, 2.19, 2.46, 2.68], "O216–H254": [1.51, 1.21, 1.02, 0.97, 0.96, 0.97, 0.97]}}}, "hydrogen's_vibrations_in_r²SCAN": {"moving_atoms_with_all_others_held": ["H254"], "harmonic_modes_per_cm": {"start": [916, 1368, 2498], "top": ["420i", 1199, 1560], "end": [628, 800, 3621]}, "zero_point_energy_to_add_eV": {"barrier": {"H": -0.125, "D": -0.089}, "reverse_barrier": {"H": -0.142, "D": -0.1}, "reaction_energy": {"H": 0.017, "D": 0.012}}}, "rates": {"about": "Estimates as (kT/h) exp(−barrier/kT), with any zero-point term above, and with no entropy or tunnelling. They are for atoms that already lie as at that end, so the supply of a reactant isn't in them. A barrier under 0.15 eV has none, nor has a path with no top between its ends, or an end that is held or that lies over a dip. The isotope ratio is from the harmonic partition functions of the modes above. An error of 0.1 eV is a factor of 18 at 125 °C, and of 6 at 400 °C.", "reverse at 125 °C": {"log10_per_second": {"HSE06": 7.9, "HISS": 7.6, "r²SCAN": 8.0}, "spread_in_decades": 0.4, "rate_over_that_with_D_for_every_moving_H": 3.9}, "reverse at 400 °C": {"log10_per_second": {"HSE06": 10.2, "HISS": 10.0, "r²SCAN": 10.2}, "spread_in_decades": 0.2, "rate_over_that_with_D_for_every_moving_H": 2.5}}, "electrons_in_HSE06": {"gap of ZnO, eV": 2.52, "start": {"iao_charges": {"H254": 0.34, "O126": -0.82, "O216": -1.32}}, "top": {"iao_charges": {"H254": 0.33, "O126": -0.88, "O216": -1.24}}, "end": {"iao_charges": {"H254": 0.38, "O126": -1.01, "O216": -1.08}}}, "ends_in_HSE06": {"start": [{"atom": "H254", "bonds_angstrom": {"O126": 1.018}}, {"atom": "O126", "bonds_angstrom": {"H254": 1.018, "Al141": 1.765, "Al147": 1.806}, "bond_angles_degrees": [92.6, 112.0, 138.8]}, {"atom": "O216", "bonds_angstrom": {"Zn6": 1.931, "Zn16": 1.961, "Zn3": 2.037}, "bond_angles_degrees": [99.0, 112.1, 130.1]}], "end": [{"atom": "H254", "bonds_angstrom": {"O216": 0.961}}, {"atom": "O126", "bonds_angstrom": {"Al141": 1.725, "Al147": 1.763, "Zn3": 2.123}, "bond_angles_degrees": [95.5, 129.0, 133.6]}, {"atom": "O216", "bonds_angstrom": {"H254": 0.961, "Zn6": 1.989, "Zn16": 1.995, "Zn3": 2.216}, "bond_angles_degrees": [98.0, 106.5, 107.1, 108.3, 113.8, 123.2]}]}, "near_atoms_in_HSE06_angstrom": {"start": {"H254": [0.15, -0.16, -0.21], "O126": [0.61, -0.44, -1.07], "O216": [-0.5, 0.4, 1.04], "Zn3": [-0.78, -1.62, 0.95], "Al147": [0.43, 1.2, -1.8], "Zn6": [1.13, 1.42, 1.21], "Al141": [1.89, -1.63, -0.77], "O208": [1.3, -2.1, 0.83], "O231": [2.08, 1.51, -0.57], "O202": [-1.31, 0.56, -2.36], "O225": [-2.1, -2.31, -0.45], "Zn16": [-1.54, 1.22, 2.48], "O190": [0.22, 2.95, -1.36], "O103": [2.19, 0.66, 2.64], "O192": [-3.56, 0.31, -0.66], "O112": [-1.63, -1.92, 2.68], "Al137": [-2.93, 1.23, -2.05], "O117": [1.27, 1.45, -3.32], "O183": [3.63, -1.19, -0.62], "O201": [1.85, -2.69, -2.17], "Al163": [-1.25, -0.71, -3.66], "O211": [0.44, -1.03, -3.8], "O95": [-0.64, 0.69, 4.18], "O101": [-3.47, 0.76, 2.53], "O107": [-1.53, 3.24, 2.58]}, "top, those over 0.1 Å from the start": {"H254": [0.0, 0.0, 0.0], "O126": [0.55, -0.4, -0.98], "Zn3": [-0.73, -1.71, 0.91]}, "end, those over 0.1 Å from the start": {"H254": [-1.25, 1.01, 0.36], "O126": [0.53, -0.5, -0.92], "O216": [-0.74, 0.72, 1.12], "Zn3": [-0.63, -1.43, 0.6], "Al147": [0.42, 1.05, -1.75], "O208": [1.4, -2.13, 0.85], "Zn16": [-1.67, 1.41, 2.74], "O190": [0.18, 2.84, -1.33], "O112": [-1.48, -1.79, 2.46], "O107": [-1.54, 3.36, 2.62]}}, "other_routes_in_r²SCAN": ["Its top lies 0.05 eV over the given one's."], "run_times": ["r²SCAN relaxation in our DFT code (253 atoms): 73 s on 16 vCPUs (AMD EPYC).", "r²SCAN single point with a search for lower states in our DFT code, 4 runs (253 to 254 atoms): 106 to 250 s each on 16 vCPUs (AMD EPYC, AMD EPYC 9755).", "sketches of the reaction's routes from a model of springs: 4 s on 2 vCPUs (AMD EPYC).", "searches for saddles and their ends with a learned potential, and not DFT (254 atoms): 19 s on one shared H100.", "r²SCAN single point in our DFT code, 2 runs (254 atoms): 92 to 111 s each on 16 vCPUs (AMD EPYC 9755).", "r²SCAN relaxation of a reaction's end in our DFT code, 4 runs (254 atoms): 88 to 123 s each on 16 vCPUs (AMD EPYC, Intel Xeon).", "r²SCAN elastic band in our DFT code, 2 runs (254 atoms): 388 to 490 s each on 16 vCPUs (AMD EPYC).", "HSE06 relaxation in our DFT code (253 atoms): 286 s on 16 vCPUs (AMD EPYC).", "HSE06 single point with a search for lower states in our DFT code (253 atoms): 45 s on one H200.", "HSE06 relaxation of a reaction's end in our DFT code, 2 runs (254 atoms): 260 to 408 s each on 16 vCPUs (Intel Xeon).", "HSE06 elastic band in our DFT code (254 atoms): 1,393 s on 32 vCPUs (AMD EPYC).", "HSE06 single point with a search for lower states in our DFT code, 3 runs (254 atoms): 799 to 1,112 s each on 32 vCPUs (AMD EPYC, Intel Xeon).", "HISS single point with a search for lower states in our DFT code, 3 runs (254 atoms): 784 to 1,072 s each on 32 vCPUs (AMD EPYC, Intel Xeon).", "HISS single point with a search for lower states in our DFT code (253 atoms): 56 s on one H200.", "r²SCAN displacements of hydrogen in our DFT code, 3 runs (254 atoms): 136 to 185 s each on 16 vCPUs (AMD EPYC)."]}